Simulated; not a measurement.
{"formula": "Na3LiI4", "space_group": "Cmmm", "property": "spin–orbit splittings at the band edges", "method": {"name": "r²SCAN with spin–orbit coupling", "program": "dft", "known_error": "In our tests on 11 semiconductors with no atom heavier than tellurium, r²SCAN's split-off energies were typically 5% under the measured ones (in Carrier and Wei, arXiv:cond-mat/0403409), while its gaps are usually too narrow, and its spin splittings have had only one test against measurement (Sakano et al., arXiv:1205.3005)."}, "notes": ["The bands, and so the gap, were made self-consistent with spin–orbit coupling, with no atom moved.", "The crystal has an inversion, which with time reversal keeps every level twofold, so no band's spins are split.", "The remaining notes are on the crystal's structure and ground state.", "The gap of a halide in r²SCAN+rVV10 is typically 25 to 35% too narrow, by our tests.", "With spin–orbit coupling a gap in r²SCAN+rVV10 is usually too narrow, so it needn't be nearer the real one than the gap without."], "caution": "Some of these results are doubtful; see the notes after them.", "structure": {"cell": {"a": 8.924, "b": 12.594, "c": 4.444}, "sites": [["Na", "2a", 0, 0, 0], ["Na", "4f", 0.25, 0.25, 0.5], ["Li", "2b", 0.5, 0, 0], ["I", "4h", 0.2612, 0, 0.5], ["I", "4i", 0, 0.2559, 0]], "relaxed_in": "r²SCAN+rVV10", "starting_structure": "a calculated one from the Alexandria database"}, "values": {"r²SCAN_gap_without_the_coupling_eV": 4.64, "r²SCAN_gap_with_the_coupling_eV": 4.31, "valence_top_at": "Γ", "conduction_bottom_at": "Γ", "valence_spin_splitting_meV": 0, "valence_spin_splitting_coefficient_α_eV_Å": 0, "conduction_spin_splitting_meV": 0, "conduction_spin_splitting_coefficient_α_eV_Å": 0}, "ground_state": {"method": "r²SCAN+rVV10", "program": "dft", "energy_above_hull_meV_per_atom": 8, "magnetic_order": "none"}, "notes_on_the_results": {"notes": ["Without the coupling, the valence edge at Γ has three levels within 13 meV. With it, the second pair of levels there lies 7.9 meV lower than the first, and the third 325 meV lower. The closest fit to one threefold level has a split-off energy of 321 meV. That doesn't count as a value, since without the coupling another level lies only 285 meV beyond them, and may be among those pairs.", "Without the coupling, the conduction edge isn't a threefold level that lies clear of the other bands, so it gets no split-off energy.", "The remaining notes are on the crystal's structure and ground state.", "Learned potentials relaxed some other structures of this formula and put them higher, and DFT didn't calculate them, so one may still be lower."]}, "run_times": {"this_property": ["r²SCAN single point, 2 runs (8 atoms): 8 s (45 k-points) and 15 s (144 k-points) on 4 vCPUs (Intel Xeon).", "r²SCAN single point with band energies, 2 runs (8 atoms, 45 k-points): 9 s (bands at 5 k-points) and 26 s (bands at 63 k-points) on 4 vCPUs (Intel Xeon).", "r²SCAN+SOC single point with band energies (8 atoms, 45 k-points, with a search for the band edges over many further k-points): 21 s on 16 vCPUs (Intel Xeon).", "Together these used 9.5 vCPU-minutes."]}}